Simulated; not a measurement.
{"pair": "Se–Zr", "atomic_numbers": [34, 40], "series": ["Short-range repulsion between Se and another atom", "Short-range repulsion between Zr and another atom"], "about": "The energy of two neutral atoms as they're pushed together, over that of the separate atoms in the same method. It sets how an ion scatters and slows in plasma etching, sputtering and implantation. Each value is that of the lowest electronic state found with the nuclei at rest. A real collision can be too fast to stay in that state, and can eject electrons, and in a solid the neighbours change the last few eV.", "method": "All-electron calculations in PySCF, spin-unrestricted, with scalar relativity (spin-free X2C), Gaussian nuclei, density fitting and no spin–orbit coupling. The basis is Dyall's uncontracted all-electron triple-zeta one, to which we added even-tempered diffuse functions, and d and f functions in its gaps. It has no counterpoise correction. Of the functionals, r²SCAN is the main one, and only ωB97M-V has a term for dispersion.", "search": "At each distance r²SCAN searched the spins and the numbers of filled σ, π, δ and φ orbitals, in the like double-zeta basis, with real orbitals and the symmetry C2v. It moved one electron at a time, tried the neighbouring distances' configurations and orbitals, and tried opposite spins on the two atoms. The other methods ranked up to twelve of its configurations within 2 eV of its lowest, in that basis. Its own lowest few and each of theirs were then run in the triple-zeta basis, where each method gives its lowest. They all start from r²SCAN's orbitals, so they can miss a state that it puts higher or lacks, as where Hartree–Fock would part the two spins further, or slide into another of the same symmetry. No solution's stability was tested, so one may be a saddle point, and too high. For each free atom, up to eight within 2 eV were run in every method. A d-block atom was also run from every high-spin filling of its s and d orbitals, and of their hybrids. Under about 100 eV, Hartree–Fock then made a like search of its own for the pair, and gives the lower of its two results. MP2 and CCSD(T) weren't run on that search's states.", "correlated_methods": "CCSD(T) is unrestricted MP2 in the triple-zeta basis, plus the difference between CCSD(T) and MP2 in the double-zeta one, without its highest empty orbitals. For the pair it's the lowest over the configurations that are lowest in r²SCAN, ωB97M-V or MP2. A run with an amplitude over 0.6 has broken down, and isn't counted, for the pair or for an atom. CCSD(T) also needs the same Hartree–Fock determinant in both bases. So under 100 eV it isn't given where a jump in the difference between their MP2 correlation energies suggests otherwise, as at about 0.2% of points. MP2 and CCSD(T) correlate the outer 28 of the 74 electrons, and are given only at distances where a gap still lies between those and the rest. In MP2 tests of four heavy pairs that freeze shallow shells, that raised the repulsion by up to 4% at 20 to 110 eV, and by up to 16% at a few eV.", "formulas": "ZBL, Kr–C and Molière aren't calculations of this pair. They're the general screened Coulomb formulas that simulators of sputtering and implantation use, with the last two on Firsov's screening length, as in SDTrimSP's manual (Mutzke et al., report IPP 2019-02).", "numerical_checks": "A sample of 89 pairs was searched again, about twice as widely. Atoms with open d shells are the hardest to search, and there is one such atom in 39 of those pairs, and two in 14. Of the sample's 1845 distances, the second search was over 0.05 eV lower at 5 (at worst by 0.08 eV, for Mg–La at 2.2 Å, or 4% of its energy of 2.11 eV), and the first at 4 (at worst by 0.12 eV, for Br–Zr at 2 Å, or 7.1% of its energy of -1.67 eV). At 24 test geometries of 12 pairs, a much finer grid, exact integrals on the same density, and dropping fewer nearly dependent functions each moved r²SCAN's repulsion by at most 0.004 eV, and at most 0.7%.", "lab_check": "This sort of pair hasn't been checked against measurements, which we have only for pairs of noble gases. Pairs of noble gases missed our check against 26 curves of 14 pairs, which were fitted to the scattering of fast beams between 1954 and 1974, and mostly come from one review (Leonas, Sov. Phys. Usp. 15, 266 (1973)). At the middles of those curves, from 0.4 to 78 eV, r²SCAN's closest approach is off by a mean 5.4% (the mark was 5%, the signed mean is +3.7% and the worst 13%), CCSD(T)'s by 5.4% and the ZBL formula's by 9.7%. In its changes between pairs, of a mean 0.61 Å, r²SCAN is off by 21% (the mark was a third), with the right sign in 219 of the 222 over 0.1 Å.", "doubts": ["CCSD(T) puts the free Zr atom's configuration that is lowest in r²SCAN 0.7 eV over another. So the two methods' curves end in unlike atoms, and r²SCAN's last few eV are less sure, as are the formulas' errors against them.", "Some of these results are doubtful; see the notes after them."], "free_atoms_in_r²SCAN": {"Se": {"spin": 2, "highest_filled_level_eV": -5.98}, "Zr": {"spin": 4, "highest_filled_level_eV": -3.19, "spin_in_other_methods": {"LDA": 2, "ωB97M-V": 2, "Hartree–Fock": 2, "MP2": 2, "CCSD(T)": 2}}}, "energies_eV": [{"distance_Å": 0.3, "r²SCAN": 8622.7, "LDA": 8601.5, "PBE0": 8617.5, "ωB97M-V": 8623.0, "Hartree–Fock": 8632.6, "ZBL": 8712.1, "Kr–C": 8479.3, "Molière": 8893.1}, {"distance_Å": 0.35, "r²SCAN": 5806.1, "LDA": 5787.7, "PBE0": 5802.6, "ωB97M-V": 5807.3, "Hartree–Fock": 5819.4, "ZBL": 5863.1, "Kr–C": 5717.2, "Molière": 6257.6}, {"distance_Å": 0.4, "r²SCAN": 4017.9, "LDA": 4002.8, "PBE0": 4014.7, "ωB97M-V": 4019.0, "Hartree–Fock": 4027.3, "MP2": 4022.7, "CCSD(T)": 4024.2, "ZBL": 4082.3, "Kr–C": 3978.1, "Molière": 4543.7}, {"distance_Å": 0.45, "r²SCAN": 2896.3, "LDA": 2883.7, "PBE0": 2893.8, "ωB97M-V": 2897.4, "Hartree–Fock": 2904.8, "MP2": 2900.3, "CCSD(T)": 2901.8, "ZBL": 2921.0, "Kr–C": 2839.1, "Molière": 3374.2}, {"distance_Å": 0.5, "r²SCAN": 2146.6, "LDA": 2135.4, "PBE0": 2145.5, "ωB97M-V": 2148.1, "Hartree–Fock": 2159.8, "MP2": 2150.4, "CCSD(T)": 2152.8, "ZBL": 2137.0, "Kr–C": 2069.3, "Molière": 2547.6}, {"distance_Å": 0.6, "r²SCAN": 1140.3, "LDA": 1132.9, "PBE0": 1139.3, "ωB97M-V": 1141.1, "Hartree–Fock": 1146.3, "MP2": 1140.2, "CCSD(T)": 1141.9, "ZBL": 1205.1, "Kr–C": 1156.4, "Molière": 1503.9}, {"distance_Å": 0.7, "r²SCAN": 651.4, "LDA": 645.7, "PBE0": 650.8, "ωB97M-V": 652.2, "Hartree–Fock": 656.9, "MP2": 650.7, "CCSD(T)": 652.4, "ZBL": 716.1, "Kr–C": 681.1, "Molière": 916.8}, {"distance_Å": 0.8, "r²SCAN": 400.0, "LDA": 395.1, "PBE0": 399.6, "ωB97M-V": 400.6, "Hartree–Fock": 405.6, "MP2": 399.3, "CCSD(T)": 401.0, "ZBL": 442.4, "Kr–C": 417.0, "Molière": 571.4}, {"distance_Å": 0.9, "r²SCAN": 257.3, "LDA": 252.8, "PBE0": 256.9, "ωB97M-V": 257.8, "Hartree–Fock": 263.2, "MP2": 256.6, "CCSD(T)": 258.4, "ZBL": 281.7, "Kr–C": 262.9, "Molière": 361.9}, {"distance_Å": 1.0, "r²SCAN": 169.0, "LDA": 164.7, "PBE0": 168.5, "ωB97M-V": 169.3, "Hartree–Fock": 174.6, "MP2": 168.1, "CCSD(T)": 169.9, "ZBL": 183.9, "Kr–C": 169.4, "Molière": 232.2}, {"distance_Å": 1.1, "r²SCAN": 111.2, "LDA": 107.7, "PBE0": 111.0, "ωB97M-V": 112.0, "Hartree–Fock": 116.4, "MP2": 110.9, "CCSD(T)": 112.3, "ZBL": 122.7, "Kr–C": 111.0, "Molière": 150.4}, {"distance_Å": 1.2, "r²SCAN": 73.23, "LDA": 70.2, "PBE0": 73.18, "ωB97M-V": 73.89, "Hartree–Fock": 77.65, "MP2": 73.02, "CCSD(T)": 74.11, "ZBL": 83.42, "Kr–C": 73.65, "Molière": 98.3}, {"distance_Å": 1.3, "r²SCAN": 47.54, "LDA": 45.14, "PBE0": 47.5, "ωB97M-V": 48.5, "Hartree–Fock": 51.62, "MP2": 47.42, "CCSD(T)": 48.62, "ZBL": 57.7, "Kr–C": 49.36, "Molière": 64.68}, {"distance_Å": 1.4, "r²SCAN": 30.75, "LDA": 28.53, "PBE0": 30.7, "ωB97M-V": 31.45, "Hartree–Fock": 34.54, "MP2": 30.64, "CCSD(T)": 31.67, "ZBL": 40.55, "Kr–C": 33.35, "Molière": 42.81}, {"distance_Å": 1.5, "r²SCAN": 18.87, "LDA": 16.52, "PBE0": 18.73, "ωB97M-V": 19.18, "Hartree–Fock": 22.71, "MP2": 18.25, "CCSD(T)": 19.17, "ZBL": 28.92, "Kr–C": 22.68, "Molière": 28.48}, {"distance_Å": 1.6, "r²SCAN": 10.43, "LDA": 8.126, "PBE0": 10.3, "ωB97M-V": 10.56, "Hartree–Fock": 14.05, "MP2": 9.651, "CCSD(T)": 10.54, "ZBL": 20.89, "Kr–C": 15.51, "Molière": 19.03}, {"distance_Å": 1.8, "r²SCAN": 0.748, "LDA": -1.259, "PBE0": 0.652, "ωB97M-V": 0.851, "Hartree–Fock": 3.883, "MP2": -0.019, "CCSD(T)": 0.753, "ZBL": 11.3, "Kr–C": 7.347, "Molière": 8.597}, {"distance_Å": 2.0, "r²SCAN": -3.506, "LDA": -5.137, "PBE0": -3.531, "ωB97M-V": -3.225, "Hartree–Fock": -0.762, "MP2": -4.055, "CCSD(T)": -3.438, "ZBL": 6.354, "Kr–C": 3.527, "Molière": 3.931}, {"distance_Å": 2.2, "r²SCAN": -5.001, "LDA": -6.396, "PBE0": -4.988, "ωB97M-V": -4.562, "Hartree–Fock": -2.507, "MP2": -5.118, "CCSD(T)": -4.753, "ZBL": 3.687, "Kr–C": 1.712, "Molière": 1.816}], "closest_approach": {"about": "The turning point of a head-on collision with that energy in the centre-of-mass frame, by interpolating each method's energies.", "values": [{"energy_eV": 1, "distance_Å": {"r²SCAN": 1.792, "LDA": 1.733, "PBE0": 1.789, "ωB97M-V": 1.795, "Hartree–Fock": 1.901, "MP2": 1.768, "CCSD(T)": 1.792, "ZBL": 2.716, "Kr–C": 2.35, "Molière": 2.356}, "formulas'_errors_in_%_of_r²SCAN's_distance": {"ZBL": 51.6, "Kr–C": 31.2, "Molière": 31.5}, "of_the_methods_but_Hartree–Fock": {"spread_in_%_of_r²SCAN's_distance": 3.5, "against_ZBL": "all stop the atoms closer together"}}, {"energy_eV": 3, "distance_Å": {"r²SCAN": 1.736, "LDA": 1.688, "PBE0": 1.734, "ωB97M-V": 1.738, "Hartree–Fock": 1.827, "MP2": 1.717, "CCSD(T)": 1.737, "ZBL": 2.278, "Kr–C": 2.045, "Molière": 2.07}, "formulas'_errors_in_%_of_r²SCAN's_distance": {"ZBL": 31.2, "Kr–C": 17.7, "Molière": 19.2}, "of_the_methods_but_Hartree–Fock": {"spread_in_%_of_r²SCAN's_distance": 2.9, "against_ZBL": "all stop the atoms closer together"}}, {"energy_eV": 10, "distance_Å": {"r²SCAN": 1.606, "LDA": 1.574, "PBE0": 1.604, "ωB97M-V": 1.608, "Hartree–Fock": 1.662, "MP2": 1.595, "CCSD(T)": 1.608, "ZBL": 1.841, "Kr–C": 1.717, "Molière": 1.762}, "formulas'_errors_in_%_of_r²SCAN's_distance": {"ZBL": 14.6, "Kr–C": 6.9, "Molière": 9.7}, "of_the_methods_but_Hartree–Fock": {"spread_in_%_of_r²SCAN's_distance": 2.1, "against_ZBL": "all stop the atoms closer together"}}, {"energy_eV": 30, "distance_Å": {"r²SCAN": 1.405, "LDA": 1.39, "PBE0": 1.405, "ωB97M-V": 1.41, "Hartree–Fock": 1.434, "MP2": 1.404, "CCSD(T)": 1.412, "ZBL": 1.489, "Kr–C": 1.427, "Molière": 1.487}, "formulas'_errors_in_%_of_r²SCAN's_distance": {"ZBL": 5.9, "Kr–C": 1.6, "Molière": 5.8}, "of_the_methods_but_Hartree–Fock": {"spread_in_%_of_r²SCAN's_distance": 1.6, "against_ZBL": "all stop the atoms closer together"}}, {"energy_eV": 100, "distance_Å": {"r²SCAN": 1.125, "LDA": 1.118, "PBE0": 1.125, "ωB97M-V": 1.127, "Hartree–Fock": 1.138, "MP2": 1.125, "CCSD(T)": 1.128, "ZBL": 1.152, "Kr–C": 1.125, "Molière": 1.196}, "formulas'_errors_in_%_of_r²SCAN's_distance": {"ZBL": 2.4, "Kr–C": 0.0, "Molière": 6.3}, "of_the_methods_but_Hartree–Fock": {"spread_in_%_of_r²SCAN's_distance": 0.9, "against_ZBL": "all stop the atoms closer together"}}, {"energy_eV": 300, "distance_Å": {"r²SCAN": 0.864, "LDA": 0.861, "PBE0": 0.864, "ωB97M-V": 0.865, "Hartree–Fock": 0.869, "MP2": 0.864, "CCSD(T)": 0.865, "ZBL": 0.886, "Kr–C": 0.871, "Molière": 0.942}, "formulas'_errors_in_%_of_r²SCAN's_distance": {"ZBL": 2.5, "Kr–C": 0.7, "Molière": 9.0}, "of_the_methods_but_Hartree–Fock": {"spread_in_%_of_r²SCAN's_distance": 0.5, "against_ZBL": "all stop the atoms closer together"}}, {"energy_eV": 1000, "distance_Å": {"r²SCAN": 0.622, "LDA": 0.621, "PBE0": 0.622, "ωB97M-V": 0.623, "Hartree–Fock": 0.623, "MP2": 0.622, "CCSD(T)": 0.623, "ZBL": 0.635, "Kr–C": 0.627, "Molière": 0.682}, "formulas'_errors_in_%_of_r²SCAN's_distance": {"ZBL": 2.0, "Kr–C": 0.7, "Molière": 9.6}, "of_the_methods_but_Hartree–Fock": {"spread_in_%_of_r²SCAN's_distance": 0.2, "against_ZBL": "all stop the atoms closer together"}}, {"energy_eV": 3000, "distance_Å": {"r²SCAN": 0.4444, "LDA": 0.4437, "PBE0": 0.4443, "ωB97M-V": 0.4445, "Hartree–Fock": 0.4448, "MP2": 0.4446, "CCSD(T)": 0.4447, "ZBL": 0.4459, "Kr–C": 0.4416, "Molière": 0.4706}, "formulas'_errors_in_%_of_r²SCAN's_distance": {"ZBL": 0.3, "Kr–C": -0.6, "Molière": 5.9}, "of_the_methods_but_Hartree–Fock": {"spread_in_%_of_r²SCAN's_distance": 0.2, "against_ZBL": "all stop the atoms closer together"}}]}, "momentum_transfer_cross_section": {"about": "The classical scattering integral of 1 − cos θ over the impact area, at that energy in the centre-of-mass frame, by our own quadrature. A calculated curve counts only where it's positive, so the pair's attraction is left out. The nuclear stopping is the energy that the moving atom loses to one at rest, integrated over the impact area, and so is that area times half its loss in a head-on collision. It's for the elements' mean masses, and leaves out electronic stopping.", "values": [{"energy_eV": 100, "area_Å²": {"r²SCAN": 4.66, "LDA": 4.59, "PBE0": 4.66, "ωB97M-V": 4.68, "Hartree–Fock": 4.77, "MP2": 4.66, "CCSD(T)": 4.69, "ZBL": 4.87, "Kr–C": 4.61, "Molière": 5.13}, "formulas'_errors_in_%_of_r²SCAN's_area": {"ZBL": 4.5, "Kr–C": -1.1, "Molière": 10.1}, "nuclear_stopping": {"Se on Zr": {"energy_in_the_laboratory_eV": 187, "eV_Å²": {"r²SCAN": 432.0, "ZBL": 452.0}}, "Zr on Se": {"energy_in_the_laboratory_eV": 216, "eV_Å²": {"r²SCAN": 499.0, "ZBL": 522.0}}}}, {"energy_eV": 300, "area_Å²": {"r²SCAN": 2.86, "LDA": 2.83, "PBE0": 2.86, "ωB97M-V": 2.86, "Hartree–Fock": 2.9, "MP2": 2.86, "CCSD(T)": 2.87, "ZBL": 2.95, "Kr–C": 2.85, "Molière": 3.29}, "formulas'_errors_in_%_of_r²SCAN's_area": {"ZBL": 3.1, "Kr–C": -0.5, "Molière": 14.9}, "nuclear_stopping": {"Se on Zr": {"energy_in_the_laboratory_eV": 560, "eV_Å²": {"r²SCAN": 796.0, "ZBL": 821.0}}, "Zr on Se": {"energy_in_the_laboratory_eV": 647, "eV_Å²": {"r²SCAN": 920.0, "ZBL": 948.0}}}}, {"energy_eV": 1000, "area_Å²": {"r²SCAN": 1.5, "LDA": 1.5, "PBE0": 1.5, "ωB97M-V": 1.5, "Hartree–Fock": 1.51, "MP2": 1.5, "CCSD(T)": 1.5, "ZBL": 1.57, "Kr–C": 1.53, "Molière": 1.82}, "formulas'_errors_in_%_of_r²SCAN's_area": {"ZBL": 4.7, "Kr–C": 1.9, "Molière": 20.8}, "nuclear_stopping": {"Se on Zr": {"energy_in_the_laboratory_eV": 1866, "eV_Å²": {"r²SCAN": 1400.0, "ZBL": 1460.0}}, "Zr on Se": {"energy_in_the_laboratory_eV": 2155, "eV_Å²": {"r²SCAN": 1610.0, "ZBL": 1690.0}}}}, {"energy_eV": 3000, "area_Å²": {"r²SCAN": 0.802, "LDA": 0.8, "PBE0": 0.802, "ωB97M-V": 0.803, "Hartree–Fock": 0.804, "MP2": 0.803, "CCSD(T)": 0.803, "ZBL": 0.811, "Kr–C": 0.794, "Molière": 0.926}, "formulas'_errors_in_%_of_r²SCAN's_area": {"ZBL": 1.1, "Kr–C": -1.1, "Molière": 15.5}, "nuclear_stopping": {"Se on Zr": {"energy_in_the_laboratory_eV": 5597, "eV_Å²": {"r²SCAN": 2230.0, "ZBL": 2260.0}}, "Zr on Se": {"energy_in_the_laboratory_eV": 6465, "eV_Å²": {"r²SCAN": 2580.0, "ZBL": 2610.0}}}}]}, "electronic_states": {"about": "In r²SCAN. The screening is the energy as a share of the bare nuclei's repulsion. The spin is the excess of electrons with one spin over those with the other, or 2S. Where S² is well over S(S + 1), the determinant mixes several spin states, and its spin needn't be the true ground state's. Other methods' spins are given where their lowest configuration's differs. A dipole is positive if the second atom's end is. The next configuration's energy is over the lowest's, and is given only where one that was run lies within 1 eV. It has to differ in its numbers of σ, π, δ or φ electrons, or of doubly filled orbitals.", "values": [{"distance_Å": 0.3, "screening": 0.132, "electrons": "29 σ, 32 π, 12 δ, 1 φ", "spin": 2, "S²": 2.0, "highest_filled_level_eV": -1.6, "dipole_D": -2.02, "spin_in_other_methods": {"Hartree–Fock": 0}, "next_configuration_eV": 0.89, "starts_tried": 11}, {"distance_Å": 0.35, "screening": 0.104, "electrons": "28 σ, 34 π, 12 δ", "spin": 2, "S²": 2.0, "highest_filled_level_eV": -4.22, "dipole_D": -0.18, "next_configuration_eV": 0.98, "starts_tried": 16}, {"distance_Å": 0.4, "screening": 0.0821, "electrons": "28 σ, 34 π, 12 δ", "spin": 2, "S²": 2.0, "highest_filled_level_eV": -4.41, "dipole_D": 1.08, "next_configuration_eV": 0.89, "starts_tried": 11}, {"distance_Å": 0.45, "screening": 0.0666, "electrons": "28 σ, 34 π, 12 δ", "spin": 2, "S²": 2.0, "highest_filled_level_eV": -4.06, "dipole_D": 0.6, "next_configuration_eV": 0.6, "starts_tried": 11}, {"distance_Å": 0.5, "screening": 0.0548, "electrons": "30 σ, 32 π, 12 δ", "spin": 0, "S²": 0.0, "highest_filled_level_eV": -3.95, "dipole_D": 3.01, "starts_tried": 9}, {"distance_Å": 0.6, "screening": 0.0349, "electrons": "30 σ, 32 π, 12 δ", "spin": 0, "S²": 0.0, "highest_filled_level_eV": -4.84, "dipole_D": 2.29, "starts_tried": 10}, {"distance_Å": 0.7, "screening": 0.0233, "electrons": "30 σ, 32 π, 12 δ", "spin": 0, "S²": 0.0, "highest_filled_level_eV": -4.19, "dipole_D": 2.39, "starts_tried": 9}, {"distance_Å": 0.8, "screening": 0.0163, "electrons": "30 σ, 32 π, 12 δ", "spin": 0, "S²": 0.0, "highest_filled_level_eV": -3.64, "dipole_D": 2.38, "starts_tried": 13}, {"distance_Å": 0.9, "screening": 0.0118, "electrons": "30 σ, 32 π, 12 δ", "spin": 0, "S²": 0.0, "highest_filled_level_eV": -3.04, "dipole_D": 2.15, "starts_tried": 14}, {"distance_Å": 1.0, "screening": 0.00863, "electrons": "30 σ, 32 π, 12 δ", "spin": 0, "S²": 0.0, "highest_filled_level_eV": -2.51, "dipole_D": 1.82, "spin_in_other_methods": {"Hartree–Fock": 2}, "next_configuration_eV": 0.11, "starts_tried": 18}, {"distance_Å": 1.1, "screening": 0.00625, "electrons": "31 σ, 32 π, 11 δ", "spin": 2, "S²": 2.0, "highest_filled_level_eV": -3.19, "dipole_D": -0.07, "spin_in_other_methods": {"Hartree–Fock": 4}, "next_configuration_eV": 0.86, "starts_tried": 16}, {"distance_Å": 1.2, "screening": 0.00449, "electrons": "32 σ, 32 π, 10 δ", "spin": 4, "S²": 6.01, "highest_filled_level_eV": -2.8, "dipole_D": -2.69, "spin_in_other_methods": {"LDA": 2, "ωB97M-V": 2, "MP2": 2, "CCSD(T)": 2}, "next_configuration_eV": 0.14, "starts_tried": 44}, {"distance_Å": 1.3, "screening": 0.00316, "electrons": "32 σ, 32 π, 10 δ", "spin": 4, "S²": 6.01, "highest_filled_level_eV": -3.42, "dipole_D": -1.4, "starts_tried": 34}, {"distance_Å": 1.4, "screening": 0.0022, "electrons": "32 σ, 32 π, 10 δ", "spin": 4, "S²": 6.01, "highest_filled_level_eV": -3.43, "dipole_D": -0.34, "spin_in_other_methods": {"LDA": 2, "ωB97M-V": 2, "CCSD(T)": 2}, "next_configuration_eV": 0.45, "starts_tried": 35}, {"distance_Å": 1.5, "screening": 0.00145, "electrons": "33 σ, 32 π, 9 δ", "spin": 2, "S²": 2.01, "highest_filled_level_eV": -3.86, "dipole_D": 0.79, "spin_in_other_methods": {"LDA": 0, "ωB97M-V": 0, "MP2": 0, "CCSD(T)": 0}, "next_configuration_eV": 0.57, "starts_tried": 32}, {"distance_Å": 1.6, "screening": 0.000852, "electrons": "33 σ, 32 π, 9 δ", "spin": 2, "S²": 2.01, "highest_filled_level_eV": -3.67, "dipole_D": 1.64, "spin_in_other_methods": {"LDA": 0, "PBE0": 0, "ωB97M-V": 0, "MP2": 0, "CCSD(T)": 0}, "next_configuration_eV": 0.4, "starts_tried": 36}, {"distance_Å": 1.8, "screening": 6.88e-05, "electrons": "33 σ, 32 π, 9 δ", "spin": 2, "S²": 2.01, "highest_filled_level_eV": -3.66, "dipole_D": 2.94, "spin_in_other_methods": {"LDA": 0, "PBE0": 0, "ωB97M-V": 0, "MP2": 0, "CCSD(T)": 0}, "next_configuration_eV": 0.38, "starts_tried": 35}, {"distance_Å": 2.0, "screening": -0.000358, "electrons": "33 σ, 32 π, 9 δ", "spin": 2, "S²": 2.01, "highest_filled_level_eV": -3.92, "dipole_D": 3.97, "spin_in_other_methods": {"LDA": 0, "ωB97M-V": 0, "MP2": 0, "CCSD(T)": 0}, "next_configuration_eV": 0.53, "starts_tried": 34}, {"distance_Å": 2.2, "screening": -0.000562, "electrons": "33 σ, 32 π, 9 δ", "spin": 2, "S²": 2.02, "highest_filled_level_eV": -4.27, "dipole_D": 4.9, "spin_in_other_methods": {"LDA": 0, "ωB97M-V": 0, "MP2": 0, "CCSD(T)": 0}, "next_configuration_eV": 0.09, "starts_tried": 35}]}, "convergence_with_the_basis": [{"distance_Å": 0.45, "r²SCAN_eV": {"double_zeta": 2918.5, "triple_zeta": 2896.3, "quadruple_zeta": 2892.9}, "triple_over_quadruple_in_%": 0.1}, {"distance_Å": 0.9, "r²SCAN_eV": {"double_zeta": 258.3, "triple_zeta": 257.3, "quadruple_zeta": 256.2}, "triple_over_quadruple_in_%": 0.4}, {"distance_Å": 1.4, "r²SCAN_eV": {"double_zeta": 30.85, "triple_zeta": 30.75, "quadruple_zeta": 30.61}, "triple_over_quadruple_in_%": 0.4}, {"distance_Å": 1.6, "r²SCAN_eV": {"double_zeta": 10.47, "triple_zeta": 10.43, "quadruple_zeta": 10.39}, "triple_over_quadruple_in_%": 0.4}], "against_VASP": {"about": "How close VASP's PAW files can come. These are other runs than those above: r²SCAN without spin and with Fermi smearing of 0.3 eV, for the pair and its atoms, so that both codes treat spin and occupations alike. The values are free energies. VASP had its PBE-made files, a cubic box of 11 Å and the stated cutoff. Its error is against PySCF with all electrons, and includes those of its frozen cores, its overlapping spheres, its cutoff and its box, and that of PySCF's basis. The box's reached 3.5% in tests with Cs, at 3 eV. VASP's error is given as a percentage only where the all-electron repulsion is over 3 eV. A null is a run that didn't converge or finish, as VASP's may not where its spheres overlap far.", "values": [{"distance_Å": 1.0, "all_electrons_eV": 167.8, "VASP_eV": {"Se and Zr_sv at 400 eV": 134.7, "Se_sv_GW and Zr_sv_GW at 900 eV": 195.3}, "error_in_%": {"Se and Zr_sv at 400 eV": -19.7, "Se_sv_GW and Zr_sv_GW at 900 eV": 16.4}}, {"distance_Å": 1.1, "all_electrons_eV": 110.4, "VASP_eV": {"Se and Zr_sv at 400 eV": 93.11, "Se_sv_GW and Zr_sv_GW at 900 eV": 120.3}, "error_in_%": {"Se and Zr_sv at 400 eV": -15.6, "Se_sv_GW and Zr_sv_GW at 900 eV": 9.0}}, {"distance_Å": 1.2, "all_electrons_eV": 72.6, "VASP_eV": {"Se and Zr_sv at 400 eV": 64.36, "Se_sv_GW and Zr_sv_GW at 900 eV": 75.8}, "error_in_%": {"Se and Zr_sv at 400 eV": -11.4, "Se_sv_GW and Zr_sv_GW at 900 eV": 4.4}}, {"distance_Å": 1.3, "all_electrons_eV": 47.49, "VASP_eV": {"Se and Zr_sv at 400 eV": 43.91, "Se_sv_GW and Zr_sv_GW at 900 eV": 48.47}, "error_in_%": {"Se and Zr_sv at 400 eV": -7.5, "Se_sv_GW and Zr_sv_GW at 900 eV": 2.1}}, {"distance_Å": 1.4, "all_electrons_eV": 30.21, "VASP_eV": {"Se and Zr_sv at 400 eV": 28.84, "Se_sv_GW and Zr_sv_GW at 900 eV": 30.5}, "error_in_%": {"Se and Zr_sv at 400 eV": -4.6, "Se_sv_GW and Zr_sv_GW at 900 eV": 0.9}}, {"distance_Å": 1.5, "all_electrons_eV": 18.05, "VASP_eV": {"Se and Zr_sv at 400 eV": 17.65, "Se_sv_GW and Zr_sv_GW at 900 eV": 18.1}, "error_in_%": {"Se and Zr_sv at 400 eV": -2.2, "Se_sv_GW and Zr_sv_GW at 900 eV": 0.2}}, {"distance_Å": 1.6, "all_electrons_eV": 9.602, "VASP_eV": {"Se and Zr_sv at 400 eV": 9.529, "Se_sv_GW and Zr_sv_GW at 900 eV": 9.573}, "error_in_%": {"Se and Zr_sv at 400 eV": -0.8, "Se_sv_GW and Zr_sv_GW at 900 eV": -0.3}}, {"distance_Å": 1.8, "all_electrons_eV": -0.065, "VASP_eV": {"Se and Zr_sv at 400 eV": -0.06, "Se_sv_GW and Zr_sv_GW at 900 eV": -0.101}}, {"distance_Å": 2.0, "all_electrons_eV": -4.221, "VASP_eV": {"Se and Zr_sv at 400 eV": -4.222, "Se_sv_GW and Zr_sv_GW at 900 eV": -4.244}}, {"distance_Å": 2.2, "all_electrons_eV": -5.609, "VASP_eV": {"Se and Zr_sv at 400 eV": -5.615, "Se_sv_GW and Zr_sv_GW at 900 eV": -5.623}}]}, "notes_on_the_results": {"doubts": ["At 1.2 Å a coupled-cluster amplitude is over 0.25, so one determinant describes the pair poorly, and MP2 and CCSD(T) are less sure there."]}, "run_times": ["a free atom's levels in PySCF, in r²SCAN and then Hartree–Fock, to choose its frozen core, 2 runs (1 atoms): 7 s each on 16 vCPUs (AMD EPYC).", "all-electron runs of a free atom in PySCF: a search of its configurations in r²SCAN, and then LDA, PBE0, ωB97M-V, Hartree–Fock, MP2 and CCSD(T), 2 runs (1 atoms): 25 to 171 s each on 16 vCPUs (AMD EPYC, Intel Xeon).", "all-electron runs of the pair at each distance in PySCF: a search of its configurations in r²SCAN, and then LDA, PBE0, ωB97M-V, Hartree–Fock, MP2 and CCSD(T) (2 atoms): 4,972 s on 32 vCPUs (AMD EPYC).", "a search of the pair's configurations, in all-electron Hartree–Fock in PySCF (2 atoms): 2,330 s on 16 vCPUs (Intel Xeon).", "all-electron runs of a free atom in PySCF, from each high-spin filling of its s and d orbitals: r²SCAN, LDA, PBE0, ωB97M-V, Hartree–Fock, MP2 and CCSD(T) (1 atoms): 260 s on 16 vCPUs (AMD EPYC).", "all-electron r²SCAN single points without spin in PySCF, of the pair and its atoms (2 atoms): 138 s on 16 vCPUs (AMD EPYC)."]}